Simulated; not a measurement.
{"formula": "CaFeIrSi2", "space_group": "I-4m2", "property": "electric field gradients and quadrupole couplings", "method": {"name": "r²SCAN", "program": "dft", "known_error": "These runs use the DFT code's usual PAW data, as the ground state did."}, "notes": ["The gradients are for atoms at rest. Vzz is the tensor's principal value of largest size. A coupling is the size of eQVzz/h, for the isotope's tabulated quadrupole moment Q (Stone, IAEA, INDC(NDS)-0833, 2021).", "Spin–orbit coupling is left out, which can move the gradients at and beside Ir. In our tests it moved some heavy elements' by next to nothing, and Bi's in Bi₂Se₃ by over half.", "The remaining notes are on the crystal's structure and ground state.", "r²SCAN puts the magnetic metals Cr, Fe and Co too low in energy beside many of their compounds, so one that has been made can seem unstable, most of all where that element is among its competing phases.", "r²SCAN can give a metal moments that are too large, or that the real one lacks, and can choose the wrong order."], "caution": "Some of these results are doubtful; see the notes after them.", "values": {"sites": {"Ca": {"Vzz_1e21_V_per_m2": -1.95, "asymmetry": 0.2, "isotope": "43Ca", "quadrupole_coupling_size_MHz": 1.93, "highest_NQR_line_MHz": 0.412}, "Fe": {"Vzz_1e21_V_per_m2": 2.09, "asymmetry": 0.38}, "Ir": {"Vzz_1e21_V_per_m2": 4.73, "asymmetry": 0.85, "Vzz_axis": "at 48° to its shortest bond (to Si)", "isotope": "191Ir", "quadrupole_coupling_size_MHz": 93.4, "highest_NQR_line_MHz": 52.0}, "Si": {"Vzz_1e21_V_per_m2": 2.02, "asymmetry": 0.34}}}, "structure": {"cell": {"a": 4.008, "c": 10.112}, "sites": [["Ca", "2a", 0, 0, 0], ["Fe", "2c", 0, 0.5, 0.25], ["Ir", "2d", 0, 0.5, 0.75], ["Si", "4e", 0, 0, 0.375]], "relaxed_in": "r²SCAN", "starting_structure": "a calculated one, made by putting other elements into a structure from the Materials Project or the Crystallography Open Database and relaxing it with the learned potential PET-OMat"}, "ground_state": {"method": "r²SCAN", "program": "dft", "energy_above_hull_meV_per_atom": 23, "magnetic_order": "antiferromagnetic"}, "notes_on_the_results": {"notes": ["By Löwdin's projections in the DFT code, Ir's d orbitals hold 8.15 electrons, and dxy + dx²−y² − (dxz + dyz)/2 − dz² is −0.06, with z along the axis of Vzz. These counts move charge from anions to cations, so they compare only between sites with like neighbours, and to about 0.03 electron. A positive imbalance makes Vzz more positive, but uneven p orbitals, which aren't counted, often outweigh it.", "The gradient at Ir is less sure than the known error says.", "At Ca, Fe and Si, a coarser mesh of k-points may change the gradient by up to a quarter, or by 0.04 × 10²¹ V/m² where it is small.", "The gradients are those of the magnetic state, whose order, uneven filling of the orbitals or slight distortion can give a site a gradient or an asymmetry that the structure's symmetry forbids. Where it makes a site's atoms differ, the largest is given. Vzz runs from +1.44 to +2.02 at Si. An NQR line leaves out the hyperfine field of that order, which would split it.", "Where the asymmetry is near 1, Vzz's sign and axis say little.", "The remaining notes are on the crystal's structure and ground state.", "In its magnetic order, a distortion strains the crystal by up to 0.6% and shifts atoms by up to 0.02 Å, which is averaged out in the structure that is given."]}, "run_times": {"this_property": ["r²SCAN single point with electric field gradients (10 atoms, 2,800 k-points, spin-polarised): 3.3 min on 16 vCPUs (Intel Xeon).", "r²SCAN single point with electric field gradients on a coarser k-mesh as a check (10 atoms, 1,152 k-points, spin-polarised): 3.2 min on 16 vCPUs (Intel Xeon).", "r²SCAN single point (10 atoms, 576 k-points, spin-polarised): 81 s on 16 vCPUs (AMD EPYC).", "Together these used 2.1 vCPU-hours."]}}